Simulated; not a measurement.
{"formula": "SrZn2", "space_group": "P6_3/mmc", "property": "vacancy", "of": {"defect": "Zn vacancy", "site": ["Zn", "6h", 0.8471, 0.6942, 0.25], "charge": 0}, "method": {"name": "r²SCAN supercell, relaxed in a fixed cell", "program": "dft", "known_error": "In 25 pure metals the vacancy's energy was 0.3 eV from the measured one on average and up to 1.1 eV off; no alloy or metallic compound was checked, and of magnetic compounds only two oxides, whose O vacancies were 0.3 and 0.9 eV too high."}, "notes": ["It is in a supercell of 48 atoms that repeats every 10.7 Å.", "Its cell was run without spin, so no moment was looked for.", "In the compound the chemical potential of Zn is at most its element's, and wherever it is lower, the vacancy costs less by as much.", "An element's sites are numbered in the order in which the structure lists them."], "structure": {"cell": {"a": 5.877, "c": 8.92}, "sites": [["Sr", "4f", "1/3", "2/3", 0.0512], ["Zn", "2a", 0, 0, 0], ["Zn", "6h", 0.8471, 0.6942, 0.25]], "relaxed_in": "r²SCAN", "starting_structure": "a calculated one from the Open Quantum Materials Database"}, "values": {"formation_energy_with_its_atom_put_in_its_element_eV": 0.82, "the_same_with_no_atom_moved_eV": 1.02, "element_as": "hcp Zn (space group P6_3/mmc)", "change_of_net_moment_muB": null}, "ground_state": {"method": "r²SCAN", "program": "dft", "energy_above_hull_meV_per_atom": 48, "magnetic_order": "none"}, "notes_on_the_results": {"notes": ["Of the sites that DFT relaxed, the cheapest is Zn2.", "Relaxing moves the nearest atoms: 6 Zn by between 0.66 Å inwards and 0.29 Å outwards. The distances that shorten by 0.4 Å or more, to under 3.6 Å, are 4 Zn–Zn from 3.18 to 2.73 Å.", "The vacancy is set against the supercell relaxed without it, which lies 0.03 eV under the undistorted crystal. A learned potential (PET-OMat) gave DFT its first guesses, and found no other low minimum by pushing the atoms around this vacancy. From the undistorted crystal, DFT reached the same energy. Also relaxed: Zn1, 0.66 eV higher (its largest move is Zn's 0.18 Å). That comparison is only on the relaxation's coarser k-points.", "The remaining notes are on the crystal's structure and ground state.", "The crystal lies 48 meV per atom above another structure of this formula, a measured one (COD 2310343) in space group Imma."]}, "run_times": {"this_property": ["The learned potential PET-OMat, relaxations of a supercell with a vacancy (47 atoms, 2 defect positions): 34 s on 16 vCPUs (AMD EPYC).", "r²SCAN relaxation in a fixed cell, 4 runs (16 k-points): from 31 s (47 atoms, 6 steps) to 43 s (48 atoms, 6 steps) on 16 vCPUs (AMD EPYC), summing to 2.6 min.", "r²SCAN single point, 5 runs: from 15 s (12 atoms, 756 k-points) to 4.7 min (48 atoms, 189 k-points) on 16 vCPUs, summing to 8.7 min.", "r²SCAN single point (12 atoms, 64 k-points): 11 s on 4 vCPUs (AMD EPYC).", "Together these used 3.2 vCPU-hours.", "Its runs, timed or not, include those on the perfect crystal, but not any shared ones behind its element's energy."]}}